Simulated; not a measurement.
{"material": "HfO2 with Mg on 6.25% of the cation sites and compensating vacancies on 3.12% of the O sites, as a (111) film at +2% biaxial strain", "series": ["HfO2 with n Mg on cation sites and n anion vacancies, in a cell of 32 formula units, as a (111) film at +2% strain: the number n changes", "Fluorite oxides with 2 Mg on cation sites and 2 anion vacancies, in a cell of 32 formula units, as a (111) film at +2% strain: the host changes", "HfO2 with 2 X on cation sites and 2 anion vacancies, in a cell of 32 formula units, as a (111) film at +2% strain: the element X changes", "HfO2 with 2 Mg on cation sites and 2 anion vacancies, in a cell of 32 formula units, as a (111) film: the strain changes"], "method": "Plane-wave PAW DFT in our DFT code, with static nuclei, in a neutral periodic cell of 32 formula units, Hf30Mg2O62. Structures were searched with the learned potential PET-MAD, which also proposed the steps, and relaxed on r²SCAN+rVV10's forces at the k-point (¼, ¼, ¼). Values in r²SCAN, PBEsol and LDA are each relaxed again in that functional, on its own lattice, and HSE06's are single points on the r²SCAN+rVV10 structures. Energies, gaps and charges are taken on four k-points that include Γ, after a search for lower electronic states, which also tries spin in the main method, and in the others if the gap is narrow. A gap is between the last filled and the first empty level there, a defect's included. The smooth cutoff is centred at 570 eV, or 510 eV in HSE06. The film is a bulk cell with no surfaces, whose plane is held at this strain from the same composition's stress-free polar phase (positive is tensile). It can stretch and shear out of that plane. The polar phase's long axis is a, its polar and spacer layers alternate along b, and its polar axis is c. Space groups are those of the pure oxides. The starting state was tested for a plateau by relaxing its atoms further, towards 0.001 eV/Å, and then its cell if they moved, and any fall of over 0.5 meV per formula unit was kept. The reversed states and any minimum on a route weren't tested so. The cations are in one fixed quasi-random arrangement. Coordinations are Hoppe's effective ones, with their weighted bond lengths. The dopants' and vacancies' sites aren't searched again in the reversed state, so it can differ in energy. Uniform reversal is a climbing elastic band on which the rows of anions along c are held in step, as is the ions' net shift along a and b. The atoms are otherwise free. A barrier is its top over the starting state. That top wasn't tested for a second unstable direction, so a lower way may lie beside it. The polarisation is half the charge that a reversal moves along c, by Berry phases. Those phases, and the images' and the reversed state's energies, are at (¼, ¼, ¼). The steepest slope is the field along c at which the band's own path would run downhill throughout. Nothing is relaxed in a field, so it only estimates the intrinsic coercive field. Real films switch by nuclei and moving walls, at lower fields. The free path holds no atoms, and its barrier depends on the cell's size. It was searched with PET-MAD, on which its way between the saddles rests. The other methods have only the saddle that is highest in the main one.", "known_errors": ["The checks against measurements give mean differences, for r²SCAN+rVV10 unless another method is named. Our marks were set beforehand. A value's is in brackets, and changes between compositions or stresses have to be within 50% of their size, with 80% going the right way.", "The polarisation by the tetragonal route, against spontaneous ones inferred from Y-doped HfO2 films: 12% off on 3 values (mark 20%). This met our marks.", "That polarisation, against √3 times the remanent one of (111) HfO2 films with Ce, Y or Zr: 2.1 times as large on 5 values (mark 20%); the changes are 46% off; 2 of 2 go the right way. This missed our marks. A remanent value counts only the part of a film that is polar and switches.", "The steepest slope of a uniform reversal's energy against its polarisation, on the route where it's least, against the coercive fields along c of (111) HfO2 films with Ce, Y or Zr: 7.7 times as large on 5 values (mark 50%). This missed our marks. Films switch by nuclei and moving walls.", "Barriers have no measured values. Other dopants weren't checked, nor the effects of vacancies or strain.", "VASP's r²SCAN+rVV10 differs by 4% on 22 barriers (of 74 meV per formula unit on average).", "In undoped crystals, on 24 barriers (of 106 meV per formula unit on average), the differences from the RPA are 5% for r²SCAN+rVV10, 7% for r²SCAN, 5% for PBEsol, 9% for LDA and 12% for HSE06.", "The free path is searched twice, the second time harder, and the lower sound one is kept. ", "Our DFT code warns that the Berry phases' mesh is coarse, but 2×2×4 k-points changed 15 polarisations by 0.3% at most.", "Another quasi-random arrangement of the dopants changed 48 uniform barriers by 11% on average, and 37 meV per formula unit at most."], "starting_state": {"r²SCAN+rVV10": {"a_b_c_A": [5.252, 5.066, 5.073], "angles_deg": [91.7, 91.6, 91.3], "volume_per_cation_site_A3": 33.7, "by_element": {"Mg": {"coordination": 4.8, "bond_A": 2.067, "bader_charge_e": 1.76}, "Hf": {"coordination": 6.5, "bond_A": 2.133, "bader_charge_e": 2.73}, "O": {"coordination": 3.4, "bond_A": 2.131, "bader_charge_e": -1.38}}, "mean_anion_shifts_from_fluorite_A": {"tetragonal_along_a": 0.318, "polar_along_c": 0.227, "antipolar_along_c": 0.243}, "mean_stress_in_the_plane_GPa": 6.0}, "gap_eV": {"r²SCAN+rVV10": 4.4, "HSE06": 5.53}}, "uniform_reversal": {"by the tetragonal structure": {"motion": "The threefold oxygens go back through their fluorite sites, and the same layers end polar.", "barrier_meV_per_formula_unit": {"r²SCAN+rVV10": 34.6, "r²SCAN": 34.8, "PBEsol": 32.4, "HSE06": 33.4}, "polarisation_uC_per_cm2": {"r²SCAN+rVV10": 42.3, "r²SCAN": 40.8, "PBEsol": 42.8, "LDA": 44.8}, "steepest_slope_as_a_field_there_and_back_MV_per_cm": {"r²SCAN+rVV10": [12.9, 13.4], "r²SCAN": [13.4, 17.0], "PBEsol": [12.2, 15.2], "LDA": [10.8, 10.2]}, "reversed_state's_energy_meV_per_formula_unit": {"r²SCAN+rVV10": -3.4, "r²SCAN": -4.9, "PBEsol": -4.8, "LDA": -3.3}, "r²SCAN+rVV10": {"tetragonal_minimum": "a distorted one, in which only 27% of the Hf and Zr that could have eight bonds keep them", "polarisation_normal_to_the_film_uC_per_cm2": 24.0, "anions'_mean_travel_against_the_cations_A": 0.468, "effective_charge_of_an_anion_over_that_travel_e": -1.96, "images": {"charge_switched_uC_per_cm2": [0.0, 6.3, 13.1, 19.8, 27.0, 32.6, 36.5, 41.4, 49.2, 59.7, 69.9, 78.2, 84.6], "energy_meV_per_formula_unit": [0.0, 9.1, 26.8, 34.5, 27.5, 13.0, 5.0, 12.1, 24.1, 30.1, 22.7, 5.5, -3.4], "largest_force_left_eV_per_A": 0.04}}, "top": {"r²SCAN+rVV10": {"a_b_c_A": [5.21, 5.087, 5.071], "angles_deg": [91.4, 92.1, 91.5], "volume_per_cation_site_A3": 33.55, "by_element": {"Mg": {"coordination": 4.9, "bond_A": 2.076, "bader_charge_e": 1.77}, "Hf": {"coordination": 6.3, "bond_A": 2.122, "bader_charge_e": 2.73}, "O": {"coordination": 3.2, "bond_A": 2.121, "bader_charge_e": -1.38}}, "mean_anion_shifts_from_fluorite_A": {"tetragonal_along_a": 0.287, "polar_along_c": 0.113, "antipolar_along_c": 0.109}, "mean_stress_in_the_plane_GPa": 3.5}, "gap_eV": {"r²SCAN+rVV10": 4.64, "HSE06": 5.77}}}, "with the layers changing roles": {"motion": "The spacer layers turn polar as the polar ones turn into spacers. Halfway is the Pbcn structure, or the tetragonal one where the antipolar shift vanishes.", "barrier_meV_per_formula_unit": {"r²SCAN+rVV10": 82.7, "r²SCAN": 62.7, "PBEsol": 78.6, "HSE06": 57.6}, "HSE06_along_the_band": {"about": "The r²SCAN+rVV10 top is image 7, where the start is 0. HSE06 was run on each inner image whose r²SCAN+rVV10 energy over the start is positive and exceeds 80% of HSE06's at that top, and its highest counts as its top. Its own path wasn't relaxed.", "energy_by_image_meV_per_formula_unit": {"3": 38.0, "4": 45.1, "5": 45.7, "6": 48.4, "7": 55.2, "8": 57.6, "9": 51.7, "10": 40.9}}, "another_way": "In r²SCAN+rVV10 this band keeps an antipolar shift halfway, as the Pbcn structure does. A second band to the same state, begun by the tetragonal structure, has a barrier of 52.7 meV per formula unit. So this route's other values aren't for the lowest way to that state.", "polarisation_uC_per_cm2": {"r²SCAN+rVV10": 42.1, "r²SCAN": 40.3, "PBEsol": 42.4, "LDA": 44.3}, "steepest_slope_as_a_field_there_and_back_MV_per_cm": {"r²SCAN+rVV10": [16.0, 11.1], "r²SCAN": [12.8, 10.3], "PBEsol": [15.9, 10.7]}, "reversed_state's_energy_meV_per_formula_unit": {"r²SCAN+rVV10": 27.6, "r²SCAN": 24.8, "PBEsol": 26.7, "LDA": 32.1}, "no_field": "In LDA the band takes another way, or is too irregular for one.", "antipolar_shift_near_halfway_A": {"r²SCAN+rVV10": 0.29, "r²SCAN": 0.31, "PBEsol": 0.29, "LDA": -0.01}, "r²SCAN+rVV10": {"polarisation_normal_to_the_film_uC_per_cm2": 23.9, "anions'_mean_travel_against_the_cations_A": 0.466, "effective_charge_of_an_anion_over_that_travel_e": -1.96, "images": {"charge_switched_uC_per_cm2": [0.0, 6.2, 13.5, 21.6, 29.8, 37.1, 44.9, 50.5, 57.9, 65.4, 73.2, 79.5, 84.1], "energy_meV_per_formula_unit": [0.0, 9.4, 33.0, 56.4, 71.3, 77.9, 81.5, 82.8, 78.2, 65.0, 47.8, 33.5, 27.6], "largest_force_left_eV_per_A": 0.04}}, "top": {"r²SCAN+rVV10": {"a_b_c_A": [5.436, 5.026, 5.131], "angles_deg": [91.4, 88.9, 89.6], "volume_per_cation_site_A3": 35.03, "by_element": {"Mg": {"coordination": 4.4, "bond_A": 2.026, "bader_charge_e": 1.76}, "Hf": {"coordination": 5.7, "bond_A": 2.091, "bader_charge_e": 2.73}, "O": {"coordination": 3.0, "bond_A": 2.091, "bader_charge_e": -1.38}}, "mean_anion_shifts_from_fluorite_A": {"tetragonal_along_a": 0.423, "polar_along_c": -0.057, "antipolar_along_c": 0.273}, "mean_stress_in_the_plane_GPa": 3.2}, "gap_eV": {"r²SCAN+rVV10": 4.32, "HSE06": 5.45}}}, "across the cation planes": {"motion": "The threefold oxygens go on through a plane of cations, by the Pbcm structure. That moves charge the opposite way to the other two routes.", "barrier_meV_per_formula_unit": {"r²SCAN+rVV10": 185.6, "r²SCAN": 192.4, "PBEsol": 178.4, "LDA": 181.7, "HSE06": 204.3}, "polarisation_uC_per_cm2": {"r²SCAN+rVV10": 72.1, "r²SCAN": 73.0, "PBEsol": 71.6, "LDA": 71.8}, "steepest_slope_as_a_field_there_and_back_MV_per_cm": {"r²SCAN+rVV10": [22.9, 17.0], "r²SCAN": [23.5, 17.6], "PBEsol": [23.1, 17.0], "LDA": [23.7, 17.7]}, "reversed_state's_energy_meV_per_formula_unit": {"r²SCAN+rVV10": 25.2, "r²SCAN": 24.6, "PBEsol": 22.7, "LDA": 25.2}, "r²SCAN+rVV10": {"polarisation_normal_to_the_film_uC_per_cm2": 41.0, "anions'_mean_travel_against_the_cations_A": 0.78, "effective_charge_of_an_anion_over_that_travel_e": -2.01, "images": {"charge_switched_uC_per_cm2": [0.0, 8.2, 19.7, 33.2, 51.9, 71.0, 93.2, 110.2, 124.9, 136.2, 144.3], "energy_meV_per_formula_unit": [0.0, 12.5, 63.2, 121.5, 168.5, 185.4, 170.4, 127.0, 74.7, 39.7, 25.2], "largest_force_left_eV_per_A": 0.07}}, "top": {"r²SCAN+rVV10": {"a_b_c_A": [5.291, 5.009, 5.05], "angles_deg": [92.6, 91.4, 91.5], "volume_per_cation_site_A3": 33.4, "by_element": {"Mg": {"coordination": 4.9, "bond_A": 2.092, "bader_charge_e": 1.77}, "Hf": {"coordination": 6.1, "bond_A": 2.12, "bader_charge_e": 2.71}, "O": {"coordination": 3.1, "bond_A": 2.112, "bader_charge_e": -1.37}}, "mean_anion_shifts_from_fluorite_A": {"tetragonal_along_a": 0.318, "polar_along_c": 0.599, "antipolar_along_c": 0.607}, "mean_stress_in_the_plane_GPa": 6.6}, "gap_eV": {"r²SCAN+rVV10": 3.7, "HSE06": 4.78}}}}, "easiest_uniform_route": {"r²SCAN+rVV10": "by the tetragonal structure", "r²SCAN": "by the tetragonal structure", "PBEsol": "by the tetragonal structure", "HSE06": "by the tetragonal structure", "note": "r²SCAN+rVV10 counts the second band with the layers changing roles. The other methods have only the first bands."}, "lowest_free_path_found": {"search": "PET-MAD relaxed 14 paths, towards 3 reversed states. The one that was kept, by its r²SCAN+rVV10 top, began as the route by the tetragonal structure, taken as a moving front. It has 3 high summits in PET-MAD, of which r²SCAN+rVV10 refined 1. No path began from the second, lower band with the layers changing roles, which might have led to a lower one.", "barrier_meV_per_formula_unit": {"r²SCAN+rVV10": 23.7, "r²SCAN": 22.3, "PBEsol": 21.3, "LDA": 21.8, "HSE06": 23.7}, "r²SCAN+rVV10": {"barrier_eV_per_cell": 0.76, "barrier_over_the_lowest_uniform_one": 0.68, "rows_of_oxygen_at_the_top": {"under a fifth of the way": 4, "on their way": 4, "over four fifths of the way": 0}}, "top": {"r²SCAN+rVV10": {"a_b_c_A": [5.203, 5.083, 5.078], "angles_deg": [91.4, 92.1, 91.7], "volume_per_cation_site_A3": 33.52, "by_element": {"Mg": {"coordination": 4.6, "bond_A": 2.058, "bader_charge_e": 1.76}, "Hf": {"coordination": 6.4, "bond_A": 2.126, "bader_charge_e": 2.73}, "O": {"coordination": 3.3, "bond_A": 2.126, "bader_charge_e": -1.38}}, "mean_anion_shifts_from_fluorite_A": {"tetragonal_along_a": 0.289, "polar_along_c": 0.119, "antipolar_along_c": 0.118}, "mean_stress_in_the_plane_GPa": 3.4}, "gap_eV": {"r²SCAN+rVV10": 4.62, "HSE06": 5.74}}}, "changes": {"from": "HfO2 with Mg on 6.25% of the cation sites and compensating vacancies on 3.12% of the O sites, as a (111) film at 0% biaxial strain", "the barrier to uniform reversal by the tetragonal structure, in meV per formula unit": {"r²SCAN+rVV10": -12.7, "r²SCAN": -12.2, "PBEsol": -12.0, "HSE06": -11.9, "methods_agree_on_the_sign": "yes"}, "the barrier to uniform reversal with the layers changing roles, in meV per formula unit": {"r²SCAN+rVV10": -10.8, "PBEsol": -10.1, "HSE06": -12.0, "methods_agree_on_the_sign": "yes among these, but there is no value in r²SCAN and LDA", "note": "The other case's record lists a doubt on this."}, "the barrier to uniform reversal across the cation planes, in meV per formula unit": {"r²SCAN+rVV10": 13.3, "r²SCAN": 11.5, "PBEsol": 9.0, "LDA": 12.0, "HSE06": 11.7, "methods_agree_on_the_sign": "yes"}, "the barrier on the lowest free path found, in meV per formula unit": {"r²SCAN+rVV10": -15.0, "r²SCAN": -17.2, "PBEsol": -14.9, "LDA": -12.0, "HSE06": -12.9, "methods_agree_on_the_sign": "yes"}, "the polarisation that reverses by the tetragonal structure, in μC/cm²": {"r²SCAN+rVV10": -4.1, "r²SCAN": -4.4, "PBEsol": -4.1, "LDA": -4.0, "methods_agree_on_the_sign": "yes"}, "the polarisation that reverses across the cation planes, in μC/cm²": {"r²SCAN+rVV10": 2.8, "r²SCAN": 3.1, "PBEsol": 2.7, "LDA": 2.7, "methods_agree_on_the_sign": "yes"}}, "r²SCAN+rVV10_structure_at_the_top_by_the_tetragonal_structure": {"cell_A": [[10.417, -0.078, -0.181], [-0.199, 10.171, -0.181], [-0.199, -0.078, 10.14]], "fractional_positions": {"Mg": "0.0201 0.0415 0.9893; 0.2337 0.4902 0.2747", "Hf": "0.0084 0.0122 0.4981; 0.9930 0.2446 0.2451; 0.9832 0.2513 0.7557; 0.0212 0.5158 0.0060; 0.0088 0.4970 0.5019; 0.9847 0.7315 0.2671; 0.0053 0.7442 0.7418; 0.2500 0.0185 0.2603; 0.2382 0.0052 0.7522; 0.2616 0.2539 0.0109; 0.2597 0.2505 0.5143; 0.2381 0.5060 0.7520; 0.2578 0.7504 0.9946; 0.2561 0.7439 0.4890; 0.4916 0.0060 0.0211; 0.5073 0.0111 0.5102; 0.4933 0.2668 0.2716; 0.5014 0.2536 0.7671; 0.4921 0.5080 0.0238; 0.5129 0.5127 0.5109; 0.4961 0.7435 0.2693; 0.4939 0.7399 0.7576; 0.7464 0.9923 0.2481; 0.7336 0.0006 0.7557; 0.7519 0.2258 0.0061; 0.7575 0.2376 0.4975; 0.7486 0.4856 0.2521; 0.7474 0.4962 0.7647; 0.7458 0.7308 0.0174; 0.7608 0.7454 0.5112", "O": "0.1472 0.1267 0.1266; 0.1076 0.1301 0.3714; 0.1453 0.1284 0.6210; 0.1137 0.1596 0.8684; 0.0833 0.3969 0.1565; 0.1596 0.3854 0.4230; 0.0800 0.3949 0.6640; 0.1790 0.4116 0.9233; 0.1167 0.6864 0.1189; 0.1058 0.6223 0.3789; 0.1441 0.6382 0.6246; 0.1138 0.6330 0.8688; 0.1489 0.8757 0.3637; 0.0868 0.8911 0.6387; 0.1304 0.8896 0.8984; 0.3998 0.1292 0.1498; 0.3578 0.1192 0.3978; 0.3981 0.1088 0.6484; 0.3467 0.1024 0.9024; 0.3454 0.3742 0.1667; 0.4142 0.3578 0.4289; 0.3310 0.3475 0.6812; 0.4229 0.3452 0.9246; 0.3903 0.6446 0.1222; 0.3622 0.6184 0.3776; 0.3909 0.6113 0.6295; 0.3610 0.6128 0.8780; 0.3212 0.8904 0.1305; 0.4041 0.8690 0.3970; 0.3295 0.8520 0.6547; 0.4172 0.8550 0.9017; 0.6463 0.1211 0.1354; 0.6048 0.1330 0.3862; 0.6448 0.1410 0.6373; 0.5985 0.1136 0.8868; 0.5919 0.3836 0.1503; 0.6567 0.3855 0.4017; 0.5804 0.4019 0.6633; 0.6677 0.3629 0.8908; 0.6384 0.6240 0.1479; 0.6110 0.6387 0.3946; 0.6491 0.6386 0.6455; 0.6055 0.6176 0.8940; 0.5874 0.8770 0.1506; 0.6632 0.8889 0.4051; 0.5822 0.8898 0.6546; 0.6903 0.8784 0.9054; 0.8960 0.1050 0.1299; 0.8573 0.1088 0.3806; 0.8925 0.1142 0.6269; 0.8587 0.1181 0.8781; 0.8337 0.3425 0.1508; 0.9054 0.3570 0.3930; 0.8292 0.3613 0.6445; 0.9123 0.3872 0.8887; 0.8833 0.5955 0.1329; 0.8566 0.6144 0.3808; 0.8970 0.6131 0.6273; 0.8654 0.6531 0.8820; 0.8529 0.8496 0.1540; 0.9099 0.8526 0.4161; 0.8404 0.8552 0.6788"}}, "notes_on_the_results": {"doubts": ["In LDA the band with the layers changing roles settled on another way than in r²SCAN+rVV10, so its top (48.8 meV per formula unit) isn't counted as this route's barrier."]}, "run_times": ["tighter r²SCAN+rVV10 relaxations of the phases in our DFT code, 6 runs (94 atoms): 53 to 101 s each on 8 vCPUs (AMD EPYC, AMD EPYC 9755).", "one route's r²SCAN+rVV10 relaxations and elastic bands in our DFT code, with starts and steps from PET-MAD, 5 runs (94 atoms): 899 to 1,362 s each on 8 vCPUs (AMD EPYC 9755).", "a search for paths with PET-MAD, and its r²SCAN+rVV10 saddles in our DFT code, 2 runs (94 atoms): 1,105 to 1,804 s each on 16 vCPUs (AMD EPYC 9755).", "r²SCAN+rVV10 single points in our DFT code, with a search for lower electronic states and Bader charges (94 atoms): 2,598 s on 8 vCPUs (AMD EPYC 9755).", "the phases, bands and saddle relaxed again in r²SCAN, in our DFT code, with steps from PET-MAD (94 atoms): 2,184 s on 8 vCPUs (AMD EPYC 9755).", "tighter r²SCAN relaxations of the phases in our DFT code (94 atoms): 369 s on 8 vCPUs (AMD EPYC 9755).", "r²SCAN single points in our DFT code, with a search for lower electronic states (94 atoms): 1,043 s on 8 vCPUs (AMD EPYC 9755).", "the phases, bands and saddle relaxed again in PBEsol, in our DFT code, with steps from PET-MAD (94 atoms): 1,536 s on 8 vCPUs (AMD EPYC 9755).", "tighter PBEsol relaxations of the phases in our DFT code (94 atoms): 261 s on 8 vCPUs (AMD EPYC 9755).", "PBEsol single points in our DFT code, with a search for lower electronic states (94 atoms): 228 s on 8 vCPUs (AMD EPYC 9755).", "the phases, bands and saddle relaxed again in LDA, in our DFT code, with steps from PET-MAD (94 atoms): 2,351 s on 8 vCPUs (AMD EPYC 9755).", "tighter LDA relaxations of the phases in our DFT code (94 atoms): 317 s on 8 vCPUs (AMD EPYC 9755).", "LDA single points in our DFT code, with a search for lower electronic states (94 atoms): 250 s on 8 vCPUs (AMD EPYC 9755).", "HSE06 single points in our DFT code, with a search for lower electronic states, 2 runs (94 atoms): 77 to 84 s each on one H100.", "r²SCAN+rVV10 single points in our DFT code, with a search for lower electronic states and Berry phases (94 atoms): 2,598 s on 8 vCPUs (AMD EPYC 9755).", "r²SCAN single points in our DFT code, with a search for lower electronic states and Berry phases (94 atoms): 3,329 s on 8 vCPUs (AMD EPYC 9755).", "PBEsol single points in our DFT code, with a search for lower electronic states and Berry phases (94 atoms): 781 s on 8 vCPUs (AMD EPYC 9755).", "LDA single points in our DFT code, with a search for lower electronic states and Berry phases (94 atoms): 767 s on 8 vCPUs (AMD EPYC 9755).", "r²SCAN+rVV10 single points in our DFT code, with a search for lower electronic states (94 atoms): 306 s on 8 vCPUs (AMD EPYC 9755)."]}